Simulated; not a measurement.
{"formula": "MnB4", "space_group": "Immm", "property": "shifts of the vibrations at Γ with pressure", "method": {"name": "harmonic modes at Γ, from force constants by displacements in r²SCAN, in cells with 2% less and more volume, with the shape and atoms relaxed, in the same magnetic order", "program": "The DFT code, with our own scripts for the modes and their slopes", "known_error": "In our only test on a metal, Sb, the slope was nearly twice the measured one, while in 14 insulators without moments, half of 62 measured slopes, all under 10 cm⁻¹ per GPa, were met within 0.4."}, "notes": ["A Grüneisen parameter is −d ln ν/d ln V, and a slope is that times the frequency over the bulk modulus, both at zero pressure and 0 K.", "In our tests on 20 non-magnetic metals in r²SCAN, 1.5 times the k-points along each axis changed the highest line's Grüneisen parameter by 3% or less in 18, and by 10 and 14% in the other two.", "In our tests, two codes' Grüneisen parameters differed by up to 0.15 for lines above 170 cm⁻¹, and mostly by up to 0.4 for those from 90 to 150, and none under 90 was compared.", "The k-points can move a metal's low modes far: in our tests a denser mesh raised one by half in one metal, and made a large imaginary one real in another.", "Wavevectors q are in the reciprocal axes of the conventional cell.", "The remaining notes are on the crystal's structure and ground state.", "A real form can lie above another if it is made at high pressure or temperature. DFT can also misrank two forms, as r²SCAN puts rutile above anatase, and hcp Co above bcc.", "r²SCAN can give a metal moments that are too large, or that the real one lacks, and can choose the wrong order."], "caution": "Some of these results are doubtful; see the notes after them.", "values": {"highest_mode_slope_cm-1_per_GPa": 4.2, "highest_mode_gruneisen_parameter": 1.17, "least_gruneisen_parameter_of_modes_from_50_cm-1": 0.41, "modes": [{"frequency_cm-1": 417, "symmetry": "B2u", "allowed_in": "infrared", "gruneisen_parameter": 1.87, "slope_cm-1_per_GPa": 2.8, "kinetic_energy_and_motion": "B 57%, Mn 43%"}, {"frequency_cm-1": 446, "symmetry": "B3u", "allowed_in": "infrared", "gruneisen_parameter": 1.75, "slope_cm-1_per_GPa": 2.8, "kinetic_energy_and_motion": "B 56%, Mn 44%"}, {"frequency_cm-1": 468, "symmetry": "Au", "allowed_in": "neither Raman nor infrared", "gruneisen_parameter": 0.64, "slope_cm-1_per_GPa": 1.1, "kinetic_energy_and_motion": "B 100%"}, {"frequency_cm-1": 473, "symmetry": "B1u", "allowed_in": "infrared", "gruneisen_parameter": 1.19, "slope_cm-1_per_GPa": 2.0, "kinetic_energy_and_motion": "B 67%, Mn 33%"}, {"frequency_cm-1": 492, "symmetry": "B3g", "allowed_in": "Raman", "gruneisen_parameter": 0.41, "slope_cm-1_per_GPa": 0.7, "kinetic_energy_and_motion": "B 100%"}, {"frequency_cm-1": 681, "symmetry": "B1u", "allowed_in": "infrared", "gruneisen_parameter": 1.78, "slope_cm-1_per_GPa": 4.4, "kinetic_energy_and_motion": "B 89%"}, {"frequency_cm-1": 692, "symmetry": "Ag", "allowed_in": "Raman", "gruneisen_parameter": 1.6, "slope_cm-1_per_GPa": 4.0, "kinetic_energy_and_motion": "B 100%; stretches B–B"}, {"frequency_cm-1": 714, "symmetry": "B1g", "allowed_in": "Raman", "gruneisen_parameter": 1.52, "slope_cm-1_per_GPa": 3.9, "kinetic_energy_and_motion": "B 100%; stretches B–B"}, {"frequency_cm-1": 735, "symmetry": "B3g", "allowed_in": "Raman", "gruneisen_parameter": 0.85, "slope_cm-1_per_GPa": 2.3, "kinetic_energy_and_motion": "B 100%"}, {"frequency_cm-1": 755, "symmetry": "B2g", "allowed_in": "Raman", "gruneisen_parameter": 1.45, "slope_cm-1_per_GPa": 4.0, "kinetic_energy_and_motion": "B 100%; stretches B–B"}, {"frequency_cm-1": 908, "symmetry": "B2u", "allowed_in": "infrared", "gruneisen_parameter": 1.16, "slope_cm-1_per_GPa": 3.8, "kinetic_energy_and_motion": "B 99%; stretches B–B"}, {"frequency_cm-1": 991, "symmetry": "Ag", "allowed_in": "Raman", "gruneisen_parameter": 1.17, "slope_cm-1_per_GPa": 4.2, "kinetic_energy_and_motion": "B 100%; stretches B–B"}], "bulk_modulus_GPa": 277, "percent_change_of_axes_for_1_percent_of_volume": {"a": 0.39, "b": 0.39, "c": 0.22}}, "measured": ["Measured on MnB4 (monoclinic, Peierls-distorted, P21/c): bulk modulus 254 GPa (synchrotron powder X-ray diffraction in diamond anvil cell)."], "structure": {"cell": {"a": 2.947, "b": 4.62, "c": 5.348}, "sites": [["Mn", "2a", 0, 0, 0], ["B", "8l", 0, 0.2029, 0.3408]], "relaxed_in": "r²SCAN", "starting_structure": "a calculated one from the Materials Project"}, "ground_state": {"method": "r²SCAN", "program": "dft", "energy_above_hull_meV_per_atom": 12, "magnetic_order": "antiferromagnetic"}, "notes_on_the_results": {"notes": ["If it's really a metal, free electrons largely hide the infrared lines.", "Its harmonic spectrum, by frozen waves, has a mode of 176i cm⁻¹ at the zone-boundary point q = (0, 0, 1), so the crystal may distort at 0 K, and all of this is for the undistorted structure. r²SCAN can invent an imaginary mode in a magnetic metal: in our test it gave a stable ferromagnet (hcp Co) a large one, in two programs.", "The remaining notes are on the crystal's structure and ground state.", "The crystal lies 12 meV per atom above another structure of this formula, one from the Materials Project in space group Pnnm."]}, "run_times": {"this_property": ["r²SCAN relaxation in a fixed cell, 6 runs (10 atoms, 1,232 k-points, spin-polarised): from 10 s (2 steps) to 13 s (3 steps) on 16 vCPUs (AMD EPYC), summing to 69 s.", "r²SCAN finite-difference Γ-point phonons with their ground state, 3 runs (10 atoms, 1,232 k-points, spin-polarised): 4.4 to 5.1 min each on 16 vCPUs (AMD EPYC), summing to 14 min.", "Together these used 4.2 vCPU-hours."]}}